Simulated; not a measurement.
{"formula": "CaMn2HfO6", "space_group": "R3", "property": "magnetic ground state among collinear orders", "method": {"name": "r²SCAN+U (U = 1.7 eV on Mn)", "program": "dft", "known_error": "On oxides and halides with a U in our tests, it told rightly whether a magnet has a net moment or is an antiferromagnet in 158 of 184, missed measured ordered moments by 0.3 μB on average, and gave an order to 10 of 11 that really have none. Its competing phases and elements may have used one too. Put on one zero, their energies agreed within 0.13 meV per atom in nine of ten, but about one magnetic run in fifty ended in another state."}, "notes": ["The moments are spins alone, and a site's is that within a sphere whose radius is about 0.4 of its atom's shortest bond.", "A label such as Mn1 counts that element's sites, in the structure's order.", "The values with spin–orbit coupling rest on a further run, with no atom moved and the spins started along c. All the others leave it out.", "In our tests on oxides, the gap in r²SCAN with a U missed measured ones by 0.5 eV on average, and was about as often too wide as too narrow."], "caution": "Some of these results are doubtful; see the notes after them.", "values": {"magnetic_order": "ferromagnetic", "kind_of_order_is_decided_in_this_method": true, "net_moment_μB_per_formula_unit": 8.0, "magnetisation_T": 0.8, "site_moments_μB": {"Mn1": 2.91, "Mn2": 4.05}, "with_spin_orbit": {"sizes_of_spin_moments_μB": {"Mn": {"from": 2.91, "to": 4.05}}, "net_spin_moment_μB_per_formula_unit": 8.0}, "without_it_on_the_same_k_points": {"sizes_of_spin_moments_μB": {"Mn": {"from": 2.91, "to": 4.05}}, "net_spin_moment_μB_per_formula_unit": 8.0}, "list_of_orders": [{"order": "parallel spins", "energy_meV_per_magnetic_atom": 0}, {"order": "spins opposed in all of the Mn1–Mn2 pairs at 3.78 Å and none at 3.99 Å", "energy_meV_per_magnetic_atom": 14.0}, {"order": "spins opposed in 1/3 of the Mn1–Mn2 pairs at 3.78 Å and 1/3 at 3.99 Å", "energy_meV_per_magnetic_atom": 31}, {"order": "spins opposed in 2/3 of the Mn1–Mn2 pairs at 3.78 Å and 1/3 at 3.99 Å", "energy_meV_per_magnetic_atom": 31}, {"order": "spins opposed in none of the Mn1–Mn2 pairs at 3.78 Å and all at 3.99 Å", "energy_meV_per_magnetic_atom": 73}]}, "structure": {"cell": {"a": 5.295, "c": 14.338}, "sites": [["Ca", "3a", 0, 0, 0], ["Mn", "3a", 0, 0, 0.2149], ["Mn", "3a", 0, 0, 0.7269], ["Hf", "3a", 0, 0, 0.5172], ["O", "9b", 0.0412, 0.3639, 0.7969], ["O", "9b", 0.0815, 0.7421, 0.2845]], "relaxed_in": "r²SCAN+U (U = 1.7 eV on Mn)", "starting_structure": "a calculated one from the Alexandria database"}, "ground_state": {"method": "r²SCAN+U", "program": "dft", "energy_above_hull_meV_per_atom": 72}, "notes_on_the_results": {"notes": ["By their coarse meshes of k-points, the list's energies can be several meV off.", "The pairs that O bridges at over 140° are Mn–O–Mn at 3.99 Å (150°).", "This is the lowest state found from eight collinear starts. The list's distances and energies, per Mn, are from rougher runs with fewer k-points, on the structure relaxed from parallel spins. An order that turns over less often, as with two layers up and two down, or unevenly, as with one spin in four, lies closer to parallel spins, at +14.0 meV per Mn in the rougher runs, but isn't counted as the best other state. The list leaves out further states, from +51 up."]}}